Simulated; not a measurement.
{"material": "amorphous Si₆₄Ti₂₅Al₁₁ oxide", "family": "silicate glasses and oxynitrides", "design": {"base": "Si", "second": "Ti", "second_percent": 25, "third": "Al", "third_percent": 11, "fourth": null, "fourth_percent": 0, "nitrogen": 0}, "nominal_atomic_percent": {"Al": 3.74, "O": 66.04, "Si": 21.73, "Ti": 8.49}, "method": "The learned potential PET-MAD-S 1.6 cooled 6 melts of about 102 atoms (starting temperature 4200 to 4400 K) at 93 to 96 K/ps, with its pressure corrected to DFT's, to 45% of their starting temperature, and then to 300 K in a few ps. r²SCAN+rVV10 then relaxed each glass's atoms and volume at 0 K. Springs kept the hot anions from pairing. So fast a quench leaves more disorder than a real glass has, and the composition may really crystallise or unmix. VASP then calculated the cells in r²SCAN+rVV10 at one k-point, without spin. A cell counts as relaxed if no force is over 0.15 eV/Å. A learned potential proposes how the ions follow a strain or a field, and directions in which it slides are pinned. That can leave one cell's modulus a fifth too high. The moduli are Voigt's averages, an upper bound. Neighbours are counted within 1.32 times the cation's usual distance to its three nearest anions, and their means are over the cations. The mean bond length averages each kind of bond's median. The formation energy is from the elements' crystals and molecules, whose runs had their own cutoff and k-meshes, with no correction. The electrons' responses are plain r²SCAN's. The spectrum is of independent electrons on a finer mesh, with the empty bands raised by HSE06's shift. Tauc's line is fitted where α is 30,000 to 200,000 per cm, and no gap is given where it ends well below the cells' lowest transitions. The index is at 633 nm, from ε∞ in a finite field, with that spectrum's dispersion.", "check_against_measurements": {"summary": "Against measurements on dense films and bulk glasses of oxides and oxynitrides, this method's mean error, and its root-mean-square error in a change, were: density 1% low and 5% (45 cases); Young's modulus 18% low and 21% (29 cases); index 1% high and 3% (34 cases); dielectric constant κ 3% low and 37% (76 cases); Tauc gap 13% low and 23% (31 cases, and 1 with no value). Over amorphous materials of all sorts, they were 1% high and 2% for 50 bond lengths, and 1% high and 13% for 53 coordination numbers. No formation energy or thermal conductivity was compared.", "properties": {"density": {"bar": "met", "least_change_taken_as_resolved": "12%"}, "Young's modulus": {"bar": "missed, with an error in a change of 21% (23% among films), against a bar of 11% and 64% for predicting no change", "least_change_taken_as_resolved": "26%"}, "refractive index": {"bar": "missed, with an error in a change of 4.1% among films, against a bar of 3.5% and 19% for predicting no change", "least_change_taken_as_resolved": "7%"}, "dielectric constant κ": {"bar": "missed, with an error in a change of 37% (45% among films), against a bar of 15% and 90% for predicting no change", "least_change_taken_as_resolved": "45%"}, "Tauc gap": {"bar": "missed, with an error in a change of 23%, against a bar of 9% and 39% for predicting no change", "least_change_taken_as_resolved": "26%"}, "mean bond length": {"bar": "missed, with an error in a change of 2.7% among films, against a bar of 2% and 22% for predicting no change", "least_change_taken_as_resolved": "4%"}, "mean coordination number": {"bar": "missed, with an error in a change of 13% (15% among films), against a bar of 10% and 69% for predicting no change", "least_change_taken_as_resolved": "17%"}}}, "density_g_per_cm3": {"mean": 2.483, "standard_error": 0.051, "cells": 6}, "youngs_modulus_gpa": {"mean": 67.294, "standard_error": 4.836, "cells": 6}, "refractive_index": {"mean": 1.624, "standard_error": 0.021, "cells": 4}, "static_dielectric_constant": {"mean": 5.593, "standard_error": 0.309, "cells": 4}, "tauc_gap_ev": {"mean": 4.799, "standard_error": 0.142, "cells": 4}, "mean_coordination": {"mean": 4.174, "standard_error": 0.033, "cells": 6}, "mean_bond_length_angstrom": {"mean": 1.695, "standard_error": 0.006, "cells": 6}, "formation_energy_ev_per_atom": {"mean": -3.042, "standard_error": 0.003, "cells": 6}, "reuss_lower_bound_on_youngs_modulus_gpa": 61.606, "neighbours": {"Al": {"O": {"number": 4.083, "median_distance_angstrom": 1.752}}, "O": {"Al": {"number": 0.244, "median_distance_angstrom": 1.752}, "Si": {"number": 1.311, "median_distance_angstrom": 1.622}, "Ti": {"number": 0.595, "median_distance_angstrom": 1.833}}, "Si": {"O": {"number": 3.992, "median_distance_angstrom": 1.622}}, "Ti": {"O": {"number": 4.686, "median_distance_angstrom": 1.833}}}, "spectrum": {"note": "Near and below the gap it includes the defect states that so fast a quench leaves.", "photon_energy_ev": [3.8, 4.3, 4.8, 5.3, 5.8, 6.3, 6.8, 7.3, 7.8], "epsilon_2": [0.0, 0.007, 0.051, 0.266, 0.896, 1.509, 1.476, 1.455, 1.367]}, "notes_on_the_results": {"remarks": ["HSE06's highest filled and lowest empty levels at Γ, which may be a defect's, lie 4.70, 4.61, 3.48, 4.23 eV apart in the cells. It puts the six levels on each side of the gap 1.32 eV further apart, on average, than r²SCAN does.", "Tauc's line is fitted to the cells' mean r²SCAN spectrum of independent electrons, raised by that much, where α is 30,000 to 200,000 cm⁻¹. α first reaches 10,000 cm⁻¹ at 4.90 eV and 100,000 cm⁻¹ at 5.65 eV.", "The cells' own indices are 1.588, 1.588, 1.644, 1.674, and those cells' mean density is 2.467 g/cm³."]}, "run_times": ["melt and quench on the learned potential PET-MAD-S 1.6 (with VASP's single points, to correct its pressure), 6 runs (100 to 103 atoms): 3,034 to 3,644 s each on 4 vCPUs (Intel Xeon).", "r²SCAN+rVV10 relaxation in VASP, 6 runs (100 to 103 atoms): 368 to 3,049 s each on 16 vCPUs (AMD EPYC).", "r²SCAN response to a field in VASP, 4 runs (100 to 103 atoms): 1,483 to 2,791 s each on 16 vCPUs (AMD EPYC).", "r²SCAN response to a field in VASP (again, by damped steps, as the Born charges had missed their sum rule), 3 runs (100 to 103 atoms): 1,230 to 3,230 s each on 16 vCPUs (AMD EPYC, Intel Xeon).", "r²SCAN+rVV10 force constants in VASP, 4 runs (100 to 103 atoms): 491 to 1,132 s each on 16 vCPUs (AMD EPYC, Intel Xeon).", "r²SCAN+rVV10 elastic constants in VASP, 6 runs (100 to 103 atoms): 1,077 to 2,987 s each on 16 vCPUs (AMD EPYC, Intel Xeon).", "HSE06 levels in VASP, 4 runs (100 to 103 atoms): 187 to 316 s each on 16 vCPUs (AMD EPYC).", "r²SCAN optical spectrum in VASP, 4 runs (100 to 103 atoms): 395 to 961 s each on 16 vCPUs (AMD EPYC, Intel Xeon)."]}